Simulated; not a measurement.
{"material": "amorphous CaMgO₂ on monolayer MoS₂", "family": "amorphous insulators on monolayer channels", "design": {"channel": "MoS2", "host": "Ca", "guest": "Mg", "share": 0.5, "nitrogen": 0}, "what": "one periodic stack of amorphous CaMgO₂ and monolayer MoS₂, with two interfaces", "formula": "Ca33Mg33Mo12H8O70S24", "method": "A stack is periodic, with one perfect trigonal prismatic sheet of 12 formula units between the two faces of a film of the insulator. The film was melted and quenched alone by the learned potential PET-MAD, with every mass set to 25 u, and four hydrogens on each face, which extra anions balance (two H₂O in an oxide). Restraints kept it within 21 Å, the anions apart, and each hydrogen on an anion near its face. That potential, with D3's dispersion, laid the sheet on the film and set the stack's height. Then r²SCAN+rVV10 relaxed its atoms for up to about eight steps at Γ, and r²SCAN at one other k-point lined up the sheet and the film's middle by the potentials at their atoms. The insulator's edges are medians over 6 cells of the glass alone, which PET-MAD quenched and r²SCAN relaxed. They are from PBE0 with 1/ε∞ of exact exchange, in one snapshot of PET-MAD's zero-point and 300 K vibrations. The sheet is cut from the 2H crystal, as r²SCAN+rVV10 relaxes that. Its edges are the free sheet's in HSE06, each moved as spin–orbit coupling moves r²SCAN's. The code is our DFT code, but for the crystal, the spin–orbit shifts and the glass's ε∞, which are VASP's.", "check_against_measurements": {"summary": "This method failed its check, against 20 barriers for holes by photoemission on MoS₂ and WS₂ of one or more layers. A change of insulator was 1.31 eV off (root mean square), where 0.5 was allowed and predicting no change gives 1.28. The values were 1.0 eV off, and the worst, one each of TiO₂ and ZnO, 2.5 eV. Three changes of channel on silica were 0.95 eV off, against 0.57. Six conduction edges by internal photoemission were from 0.4 eV too low to 1.4 eV too high. These figures are from before hydrogen was tethered to the anions in the melt. The channel's gap, which the barrier for electrons subtracts, is unchecked, as are the density, the permittivity and the bonds.", "properties": {}}, "caveats": ["The barriers rest on the dipoles of the film's faces, which the potential and the assumed amount of hydrogen set, and the standard errors leave that out. The potential feels no long-range field, and nothing keeps a film unpolarised. So a stack's barriers are for the film's middle, between faces whose own can differ by 2 eV. An insulator that is grown on a sheet may meet it quite differently, and its screening of the sheet's gap isn't included.", "A stack has a gap if r²SCAN gives it over 0.3 eV at its one k-point. The others are averaged in, and the mean is unsound if they are the majority.", "By our own rule, a cell is partly crystallised if its cations' strongest Bragg peak is over half a perfect crystal's. Glassy ones have 0.15 to 0.4 of it, and some lie between.", "The hybrid's gaps of these glasses can miss those of real films by about 2 eV either way. Silica's is 9.9 eV against a measured 8.9 (Afanas'ev and Stesmans, 2000).", "The quick quench leaves defects in some films, such as molecules of water, or silicon with under four anions."], "this_stack": {"electron_barrier_ev": 3.095, "hole_barrier_ev": 0.091, "r2scan_gap_at_one_k_point_ev": 0.708}, "mean_of_all_stacks": {"electron_barrier_ev": 3.368, "hole_barrier_ev": -0.182, "percent_with_a_gap": 50.0}, "partly_crystallised": false, "strongest_bragg_peak_of_the_cations": 0.214, "closest_pair_across_without_hydrogen": {"atoms": "S–Mg", "angstrom": 2.71}, "hydrogens_on_no_anion": 0, "oxygens_with_two_or_more_hydrogens": 0, "quench_ps": 15.6, "structure_from_learned_potential": {"lattice_angstrom": [[11.0, 0.0, 0.0], [-5.5, 9.526, 0.0], [0.0, 0.0, 25.997]], "sites_fractional": [["Mo", 0.165, 0.7064, 0.0545], ["S", 0.83, 0.3713, 0.9959], ["S", 0.8312, 0.3721, 0.1157], ["Mo", 0.3318, 0.0396, 0.0551], ["S", 0.9977, 0.7047, 0.9949], ["S", 0.9997, 0.7063, 0.1144], ["Mo", 0.1655, 0.2048, 0.0553], ["S", 0.8315, 0.8711, 0.9951], ["S", 0.8313, 0.8737, 0.1137], ["Mo", 0.3313, 0.5381, 0.0553], ["S", 0.9993, 0.2048, 0.9954], ["S", 0.9984, 0.2048, 0.1147], ["Mo", 0.497, 0.872, 0.0558], ["S", 0.1645, 0.5381, 0.9953], ["S", 0.1634, 0.5397, 0.1141], ["Mo", 0.4973, 0.3708, 0.0557], ["S", 0.1656, 0.0392, 0.995], ["S", 0.1647, 0.0384, 0.1149], ["Mo", 0.6642, 0.7048, 0.0546], ["S", 0.332, 0.3721, 0.9958], ["S", 0.3307, 0.3716, 0.1152], ["Mo", 0.8316, 0.0393, 0.0548], ["S", 0.4968, 0.7057, 0.9956], ["S", 0.4981, 0.7053, 0.1147], ["Mo", 0.6638, 0.2071, 0.0563], ["S", 0.3327, 0.873, 0.9953], ["S", 0.3305, 0.8728, 0.1147], ["Mo", 0.8318, 0.538, 0.0554], ["S", 0.4985, 0.2065, 0.9955], ["S", 0.4967, 0.2049, 0.1158], ["Mo", 0.999, 0.8724, 0.0548], ["S", 0.6647, 0.537, 0.9956], ["S", 0.6646, 0.5387, 0.1148], ["Mo", 0.9966, 0.3707, 0.0552], ["S", 0.6627, 0.042, 0.9975], ["S", 0.665, 0.0391, 0.1155], ["O", 0.2219, 0.7192, 0.6206], ["O", 0.9405, 0.5319, 0.2448], ["Ca", 0.5919, 0.3501, 0.489], ["Ca", 0.731, 0.7662, 0.5584], ["O", 0.2917, 0.839, 0.7386], ["O", 0.4848, 0.2998, 0.5687], ["Mg", 0.8609, 0.6844, 0.3564], ["O", 0.2901, 0.0588, 0.6545], ["Mg", 0.0037, 0.4568, 0.8172], ["Ca", 0.4317, 0.209, 0.3089], ["O", 0.9576, 0.3282, 0.8839], ["O", 0.9429, 0.8034, 0.5265], ["O", 0.4855, 0.8188, 0.4333], ["Mg", 0.5008, 0.4042, 0.8861], ["Mg", 0.4038, 0.7391, 0.3672], ["O", 0.2383, 0.8434, 0.8698], ["O", 0.7598, 0.588, 0.7458], ["Ca", 0.0644, 0.0071, 0.3646], ["O", 0.6144, 0.6154, 0.6216], ["Mg", 0.6649, 0.7677, 0.8671], ["O", 0.6561, 0.2677, 0.3031], ["O", 0.6923, 0.9419, 0.8958], ["O", 0.5173, 0.3789, 0.6828], ["Mg", 0.3212, 0.222, 0.406], ["O", 0.4481, 0.8987, 0.3244], ["Ca", 0.0396, 0.5907, 0.421], ["O", 0.8202, 0.4701, 0.4616], ["O", 0.4524, 0.5954, 0.3457], ["O", 0.5119, 0.7515, 0.8148], ["Ca", 0.497, 0.6225, 0.4591], ["O", 0.3095, 0.474, 0.6354], ["Ca", 0.2553, 0.2414, 0.6258], ["Ca", 0.0474, 0.6966, 0.7461], ["Mg", 0.7695, 0.4609, 0.2839], ["O", 0.8238, 0.0256, 0.4809], ["O", 0.5518, 0.0488, 0.8221], ["O", 0.0667, 0.3894, 0.4599], ["Mg", 0.5112, 0.5553, 0.2777], ["Mg", 0.1842, 0.2988, 0.478], ["O", 0.1844, 0.2617, 0.5488], ["O", 0.3707, 0.6249, 0.5263], ["Ca", 0.4566, 0.862, 0.8743], ["O", 0.0194, 0.1781, 0.8142], ["Mg", 0.453, 0.1813, 0.6955], ["O", 0.8298, 0.9872, 0.5908], ["Ca", 0.9322, 0.1881, 0.4095], ["Ca", 0.3823, 0.756, 0.2558], ["Ca", 0.7979, 0.1281, 0.8391], ["O", 0.4014, 0.0241, 0.4887], ["O", 0.6378, 0.4214, 0.8359], ["O", 0.197, 0.7761, 0.2378], ["Ca", 0.9997, 0.0405, 0.5286], ["Mg", 0.1716, 0.5402, 0.5156], ["Mg", 0.1335, 0.3235, 0.8638], ["Mg", 0.396, 0.5379, 0.8345], ["Ca", 0.4138, 0.4624, 0.5577], ["Mg", 0.394, 0.8278, 0.5004], ["Ca", 0.8144, 0.8662, 0.2734], ["Mg", 0.2401, 0.8624, 0.6665], ["O", 0.3117, 0.3213, 0.8584], ["O", 0.536, 0.3229, 0.3955], ["O", 0.8996, 0.0967, 0.2422], ["Mg", 0.7984, 0.6104, 0.822], ["Mg", 0.6203, 0.2465, 0.8101], ["O", 0.1765, 0.7156, 0.4941], ["Mg", 0.8356, 0.3336, 0.5989], ["Ca", 0.2307, 0.433, 0.3691], ["Mg", 0.6152, 0.4301, 0.6169], ["O", 0.5978, 0.1389, 0.6822], ["O", 0.0641, 0.5046, 0.732], ["Ca", 0.1139, 0.4827, 0.6414], ["Mg", 0.7272, 0.3459, 0.3805], ["O", 0.0375, 0.8116, 0.6775], ["O", 0.3536, 0.4042, 0.4384], ["Mg", 0.723, 0.0412, 0.5406], ["Ca", 0.7161, 0.8907, 0.4138], ["Mg", 0.4646, 0.5335, 0.6817], ["Ca", 0.1704, 0.9184, 0.4658], ["O", 0.7244, 0.2232, 0.5414], ["O", 0.5006, 0.7372, 0.6978], ["O", 0.8114, 0.4863, 0.6295], ["O", 0.2948, 0.0357, 0.3759], ["O", 0.1444, 0.0286, 0.7717], ["Ca", 0.7734, 0.1466, 0.3095], ["Mg", 0.0031, 0.7382, 0.2415], ["Ca", 0.5664, 0.9648, 0.7338], ["Mg", 0.8841, 0.355, 0.4976], ["Ca", 0.7867, 0.3541, 0.7051], ["Mg", 0.1181, 0.0076, 0.697], ["O", 0.2034, 0.5052, 0.8279], ["Mg", 0.827, 0.6631, 0.4669], ["O", 0.006, 0.4597, 0.5597], ["Ca", 0.0386, 0.6829, 0.568], ["Mg", 0.955, 0.9867, 0.7912], ["O", 0.9942, 0.832, 0.3045], ["Mg", 0.2747, 0.2373, 0.7897], ["O", 0.5355, 0.5884, 0.8911], ["O", 0.5771, 0.7328, 0.2393], ["Mg", 0.5588, 0.4262, 0.7593], ["Ca", 0.3085, 0.6373, 0.7531], ["O", 0.2046, 0.5122, 0.2545], ["O", 0.0021, 0.7752, 0.4123], ["Ca", 0.4322, 0.7314, 0.6129], ["O", 0.446, 0.2163, 0.7709], ["Mg", 0.57, 0.5145, 0.3737], ["O", 0.6328, 0.5736, 0.5089], ["O", 0.4129, 0.479, 0.7605], ["O", 0.007, 0.316, 0.332], ["O", 0.8573, 0.7565, 0.208], ["O", 0.8517, 0.9971, 0.3488], ["Ca", 0.2078, 0.8377, 0.3287], ["Ca", 0.3146, 0.9891, 0.8009], ["Ca", 0.495, 0.0365, 0.4071], ["O", 0.5306, 0.9107, 0.5586], ["O", 0.9021, 0.2717, 0.6577], ["O", 0.8156, 0.3011, 0.7869], ["Ca", 0.6637, 0.7576, 0.7549], ["O", 0.6811, 0.5688, 0.3078], ["O", 0.1989, 0.6334, 0.358], ["Mg", 0.8774, 0.0784, 0.6565], ["Mg", 0.1111, 0.5792, 0.2108], ["O", 0.1271, 0.117, 0.4453], ["Ca", 0.8147, 0.6709, 0.6663], ["Ca", 0.0022, 0.262, 0.7364], ["Mg", 0.0406, 0.5003, 0.309], ["O", 0.8196, 0.8016, 0.823], ["O", 0.7293, 0.1751, 0.3986], ["O", 0.404, 0.3612, 0.2474], ["Ca", 0.483, 0.0904, 0.5711], ["O", 0.7121, 0.6802, 0.4101], ["O", 0.0732, 0.1493, 0.6799], ["O", 0.2397, 0.2411, 0.3374], ["O", 0.9836, 0.6245, 0.8303], ["O", 0.8065, 0.9928, 0.7368], ["Ca", 0.1337, 0.2804, 0.2674], ["O", 0.8875, 0.5157, 0.35], ["H", 0.598, 0.7301, 0.2035], ["H", 0.8839, 0.0984, 0.2059], ["H", 0.4232, 0.3591, 0.2114], ["H", 0.7916, 0.6813, 0.1868], ["H", 0.0642, 0.696, 0.8498], ["H", 0.202, 0.8574, 0.9015], ["H", 0.9464, 0.3688, 0.9149], ["H", 0.7311, 0.9644, 0.9297]]}, "structure_after_r2scan": {"lattice_angstrom": [[11.0, 0.0, 0.0], [-5.5, 9.526, 0.0], [0.0, 0.0, 25.997]], "sites_fractional": [["Mo", 0.2094, 0.7628, 0.0529], ["S", 0.8764, 0.4294, 0.9927], ["S", 0.8747, 0.4287, 0.113], ["Mo", 0.3761, 0.0953, 0.0529], ["S", 0.0433, 0.7634, 0.9927], ["S", 0.0424, 0.7616, 0.1131], ["Mo", 0.2105, 0.2622, 0.0545], ["S", 0.8784, 0.9295, 0.9935], ["S", 0.8754, 0.9292, 0.1129], ["Mo", 0.3747, 0.5932, 0.0539], ["S", 0.0459, 0.2622, 0.994], ["S", 0.0422, 0.262, 0.1139], ["Mo", 0.5427, 0.9291, 0.0532], ["S", 0.2091, 0.5947, 0.9931], ["S", 0.2072, 0.5954, 0.1132], ["Mo", 0.5418, 0.4293, 0.0519], ["S", 0.2094, 0.0961, 0.9934], ["S", 0.2105, 0.0945, 0.1141], ["Mo", 0.7095, 0.7618, 0.0527], ["S", 0.3739, 0.4283, 0.9927], ["S", 0.378, 0.4288, 0.114], ["Mo", 0.8763, 0.0961, 0.0529], ["S", 0.5385, 0.7582, 0.9938], ["S", 0.5433, 0.7622, 0.113], ["Mo", 0.7093, 0.263, 0.0526], ["S", 0.3768, 0.9288, 0.9927], ["S", 0.376, 0.9289, 0.1133], ["Mo", 0.8761, 0.5961, 0.0527], ["S", 0.5417, 0.2624, 0.9918], ["S", 0.5426, 0.2631, 0.1125], ["Mo", 0.0432, 0.929, 0.0537], ["S", 0.7092, 0.5959, 0.9918], ["S", 0.7078, 0.5939, 0.1119], ["Mo", 0.0417, 0.4279, 0.0531], ["S", 0.7093, 0.0968, 0.9931], ["S", 0.7092, 0.0966, 0.1132], ["O", 0.2184, 0.7015, 0.6176], ["O", 0.939, 0.5409, 0.2439], ["Ca", 0.5738, 0.331, 0.4896], ["Ca", 0.7126, 0.744, 0.5603], ["O", 0.2889, 0.8236, 0.7394], ["O", 0.4626, 0.2839, 0.5695], ["Mg", 0.8681, 0.6926, 0.3544], ["O", 0.2896, 0.0326, 0.6537], ["Mg", 0.0033, 0.4376, 0.8067], ["Ca", 0.4275, 0.2182, 0.3126], ["O", 0.9373, 0.2692, 0.8928], ["O", 0.9221, 0.7767, 0.5241], ["O", 0.4743, 0.8095, 0.4315], ["Mg", 0.4802, 0.3519, 0.8783], ["Mg", 0.3911, 0.7288, 0.3653], ["O", 0.2326, 0.8243, 0.8747], ["O", 0.7624, 0.561, 0.7447], ["Ca", 0.0625, 0.0114, 0.3635], ["O", 0.6007, 0.598, 0.623], ["Mg", 0.6423, 0.7252, 0.8757], ["O", 0.6488, 0.2706, 0.2997], ["O", 0.6853, 0.9115, 0.9012], ["O", 0.4805, 0.3493, 0.6825], ["Mg", 0.3138, 0.2219, 0.4103], ["O", 0.4348, 0.8895, 0.3231], ["Ca", 0.0314, 0.5879, 0.4219], ["O", 0.8058, 0.4561, 0.4586], ["O", 0.4448, 0.5833, 0.3537], ["O", 0.4896, 0.719, 0.8284], ["Ca", 0.4829, 0.6073, 0.4566], ["O", 0.2986, 0.4571, 0.6333], ["Ca", 0.2591, 0.2257, 0.6282], ["Ca", 0.0367, 0.7029, 0.7523], ["Mg", 0.7653, 0.4653, 0.2831], ["O", 0.8035, 0.0183, 0.4743], ["O", 0.5397, 0.0255, 0.8251], ["O", 0.0562, 0.3802, 0.4611], ["Mg", 0.4973, 0.5608, 0.2804], ["Mg", 0.1518, 0.2718, 0.4869], ["O", 0.1244, 0.2132, 0.5587], ["O", 0.3645, 0.6192, 0.5252], ["Ca", 0.4526, 0.852, 0.8803], ["O", 0.0169, 0.1363, 0.8143], ["Mg", 0.434, 0.1581, 0.7006], ["O", 0.8132, 0.9715, 0.5822], ["Ca", 0.9166, 0.1803, 0.4086], ["Ca", 0.3831, 0.7788, 0.2498], ["Ca", 0.782, 0.0907, 0.8391], ["O", 0.3991, 0.0256, 0.4851], ["O", 0.6158, 0.3733, 0.8273], ["O", 0.1947, 0.784, 0.2259], ["Ca", 0.9675, 0.0016, 0.5188], ["Mg", 0.1637, 0.5394, 0.5173], ["Mg", 0.1118, 0.2901, 0.864], ["Mg", 0.378, 0.5063, 0.8383], ["Ca", 0.3976, 0.4471, 0.5542], ["Mg", 0.3857, 0.8164, 0.4994], ["Ca", 0.8153, 0.8738, 0.2714], ["Mg", 0.2321, 0.8336, 0.6672], ["O", 0.2877, 0.2841, 0.8601], ["O", 0.5307, 0.3313, 0.3945], ["O", 0.905, 0.1074, 0.2405], ["Mg", 0.7778, 0.5638, 0.8213], ["Mg", 0.6203, 0.2118, 0.7952], ["O", 0.1691, 0.7129, 0.4942], ["Mg", 0.8243, 0.3274, 0.5983], ["Ca", 0.2141, 0.4238, 0.3797], ["Mg", 0.5932, 0.4108, 0.6198], ["O", 0.6023, 0.1612, 0.7193], ["O", 0.0552, 0.5067, 0.7319], ["Ca", 0.1085, 0.4735, 0.6445], ["Mg", 0.7226, 0.3486, 0.3824], ["O", 0.0293, 0.7833, 0.6721], ["O", 0.3325, 0.3807, 0.4549], ["Mg", 0.7048, 0.0299, 0.5361], ["Ca", 0.7016, 0.8785, 0.4085], ["Mg", 0.4513, 0.5208, 0.6822], ["Ca", 0.1693, 0.9146, 0.4638], ["O", 0.7108, 0.2154, 0.5407], ["O", 0.489, 0.7242, 0.6997], ["O", 0.7886, 0.4653, 0.6308], ["O", 0.2959, 0.0429, 0.3752], ["O", 0.0951, 0.9466, 0.7726], ["Ca", 0.7725, 0.1556, 0.3076], ["Mg", 0.0044, 0.749, 0.2373], ["Ca", 0.5549, 0.9403, 0.7379], ["Mg", 0.8742, 0.3491, 0.4981], ["Ca", 0.8073, 0.3705, 0.7095], ["Mg", 0.106, 0.9761, 0.696], ["O", 0.1857, 0.4704, 0.8289], ["Mg", 0.8006, 0.637, 0.4701], ["O", 0.9939, 0.4545, 0.5594], ["Ca", 0.031, 0.6778, 0.5712], ["Mg", 0.9208, 0.9302, 0.8001], ["O", 0.9941, 0.8386, 0.3003], ["Mg", 0.2069, 0.1625, 0.7976], ["O", 0.5215, 0.5362, 0.8969], ["O", 0.5706, 0.7394, 0.2405], ["Mg", 0.5194, 0.3841, 0.7593], ["Ca", 0.2957, 0.6187, 0.7564], ["O", 0.2082, 0.5248, 0.253], ["O", 0.0289, 0.7856, 0.4019], ["Ca", 0.4276, 0.7191, 0.6123], ["O", 0.3804, 0.1778, 0.7712], ["Mg", 0.584, 0.5227, 0.3707], ["O", 0.6156, 0.5569, 0.5076], ["O", 0.4309, 0.4961, 0.763], ["O", 0.0034, 0.3185, 0.3323], ["O", 0.8604, 0.77, 0.2001], ["O", 0.8464, 0.9964, 0.3461], ["Ca", 0.1961, 0.836, 0.3336], ["Ca", 0.3061, 0.9632, 0.8029], ["Ca", 0.4887, 0.028, 0.4046], ["O", 0.5149, 0.9042, 0.5589], ["O", 0.896, 0.2585, 0.6537], ["O", 0.8265, 0.2724, 0.7874], ["Ca", 0.631, 0.7163, 0.7642], ["O", 0.6805, 0.5813, 0.303], ["O", 0.1884, 0.6252, 0.3598], ["Mg", 0.9427, 0.1231, 0.6233], ["Mg", 0.1084, 0.583, 0.2097], ["O", 0.1112, 0.1023, 0.4464], ["Ca", 0.8024, 0.6551, 0.668], ["Ca", 0.9347, 0.174, 0.7342], ["Mg", 0.0362, 0.5019, 0.31], ["O", 0.7919, 0.7474, 0.8314], ["O", 0.7187, 0.1723, 0.3937], ["O", 0.3906, 0.3659, 0.2507], ["Ca", 0.4585, 0.0739, 0.5677], ["O", 0.7233, 0.6827, 0.409], ["O", 0.0597, 0.1163, 0.6783], ["O", 0.2318, 0.2468, 0.3426], ["O", 0.966, 0.5861, 0.8332], ["O", 0.7695, 0.9562, 0.7632], ["Ca", 0.1368, 0.2919, 0.2705], ["O", 0.8797, 0.5162, 0.3488], ["H", 0.5918, 0.7317, 0.2051], ["H", 0.8919, 0.1131, 0.2041], ["H", 0.4175, 0.3662, 0.2154], ["H", 0.7808, 0.6771, 0.1966], ["H", 0.0414, 0.6548, 0.8548], ["H", 0.1784, 0.8323, 0.9021], ["H", 0.9295, 0.3426, 0.9098], ["H", 0.7549, 0.9575, 0.9275]]}, "definitions": "The barrier for holes is the channel's valence edge less the insulator's, and that for electrons is the insulator's conduction edge less the channel's. By our own rule, the glass's valence edge passes over one filled level for every 20 anions, which in oxides usually puts it 0.2 to 0.7 eV under the highest, and with nitrogen can put it further. Its conduction edge passes over up to as many empty levels that are spread over fewer than ten atoms.", "run_times": ["r²SCAN and HSE06 on the channel in our DFT code, 2 runs (3 to 12 atoms): 8 to 30 s each on 16 vCPUs (AMD EPYC, Intel Xeon).", "melt, quench and vibrations of the glass with PET-MAD, 6 runs (120 atoms): 2,224 to 3,639 s each on 4 vCPUs (AMD EPYC).", "r²SCAN relaxation of the glass in our DFT code, 6 runs (120 atoms): 100 to 439 s each on 16 vCPUs (AMD EPYC, Intel Xeon).", "levels of the glass in our DFT code, once with HSE06 and twice with dielectric-dependent PBE0, 6 runs (120 atoms): 294 to 620 s each on 16 vCPUs (AMD EPYC).", "melt and quench of the film with PET-MAD, 16 runs (144 atoms): 1,894 to 3,994 s each on 4 vCPUs (AMD EPYC).", "relaxation of the sheet on the film with PET-MAD and D3, 16 runs (180 atoms): 524 to 746 s each on 4 vCPUs (AMD EPYC).", "r²SCAN+rVV10 relaxation of the stack in our DFT code, 16 runs (180 atoms): 77 to 166 s each on 16 vCPUs (AMD EPYC)."]}